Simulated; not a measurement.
{"formula": "ZnSe", "space_group": "P6_3mc", "property": "shifts of the vibrations at Γ with pressure", "method": {"name": "harmonic modes at Γ, from force constants by perturbation theory in r²SCAN, in cells with 2% less and more volume, with the shape and atoms relaxed", "program": "The DFT code, with our own scripts for the modes and their slopes", "known_error": "In our tests on 14 insulators without moments, half of 62 measured slopes, all under 10 cm⁻¹ per GPa, were met within 0.4, and nine in ten within 1.1."}, "notes": ["A Grüneisen parameter is −d ln ν/d ln V, and a slope is that times the frequency over the bulk modulus, both at zero pressure and 0 K.", "In our tests, two codes' Grüneisen parameters differed by up to 0.15 for lines above 170 cm⁻¹, and mostly by up to 0.4 for those from 90 to 150, and none under 90 was compared. For a line near 90 cm⁻¹ that pressure softens fast, they were −5.9 and −4.4.", "Polar modes are taken at their transverse frequencies.", "The remaining notes are on the crystal's structure and ground state.", "The gap in r²SCAN is typically 20 to 30% too narrow, by our tests."], "values": {"highest_mode_slope_cm-1_per_GPa": 5.8, "highest_mode_gruneisen_parameter": 1.75, "least_gruneisen_parameter_of_modes_from_50_cm-1": -1.4, "modes": [{"frequency_cm-1": 55, "symmetry": "E2", "allowed_in": "Raman", "gruneisen_parameter": -1.4, "slope_cm-1_per_GPa": -1.2, "kinetic_energy_and_motion": "Zn 52%, Se 48%"}, {"frequency_cm-1": 173, "symmetry": "B1", "allowed_in": "neither Raman nor infrared", "gruneisen_parameter": 0.67, "slope_cm-1_per_GPa": 1.8, "kinetic_energy_and_motion": "Zn 66%, Se 34%"}, {"frequency_cm-1": 202, "symmetry": "E2", "allowed_in": "Raman", "gruneisen_parameter": 1.94, "slope_cm-1_per_GPa": 6.0, "kinetic_energy_and_motion": "Se 52%, Zn 48%; stretches Zn–Se"}, {"frequency_cm-1": 203, "symmetry": "A1", "allowed_in": "Raman and infrared", "gruneisen_parameter": 1.87, "slope_cm-1_per_GPa": 5.8, "kinetic_energy_and_motion": "Zn 55%, Se 45%; stretches Zn–Se"}, {"frequency_cm-1": 206, "symmetry": "E1", "allowed_in": "Raman and infrared", "gruneisen_parameter": 1.69, "slope_cm-1_per_GPa": 5.4, "kinetic_energy_and_motion": "Zn 55%, Se 45%; stretches Zn–Se"}, {"frequency_cm-1": 214, "symmetry": "B1", "allowed_in": "neither Raman nor infrared", "gruneisen_parameter": 1.75, "slope_cm-1_per_GPa": 5.8, "kinetic_energy_and_motion": "Se 66%, Zn 34%"}], "bulk_modulus_GPa": 65, "percent_change_of_axes_for_1_percent_of_volume": {"a": 0.35, "c": 0.3}}, "measured": ["Measured on ZnSe (zincblende, F-43m): bulk modulus 62 GPa (ultrasonic).", "Measured on ZnSe (F-43m): bulk modulus 59.5 GPa.", "Measured on ZnSe (zincblende, F-43m): bulk modulus 64.7 GPa (low-temperature limit)."], "structure": {"cell": {"a": 4, "c": 6.57}, "sites": [["Zn", "2b", "1/3", "2/3", 0], ["Se", "2b", "1/3", "2/3", 0.374]], "relaxed_in": "r²SCAN", "starting_structure": "a measured one from the Crystallography Open Database"}, "ground_state": {"method": "r²SCAN", "program": "dft", "energy_above_hull_meV_per_atom": 0, "magnetic_order": "none"}, "notes_on_the_results": {"notes": ["A separate calculation of its harmonic spectrum, by frozen waves, found no imaginary mode at its own wavevectors."]}, "run_times": {"this_property": ["r²SCAN relaxation in a fixed cell, 5 runs (4 atoms, 486 k-points): from 8 s (1 step) to 16 s (3 steps) on 4 vCPUs (AMD EPYC), summing to 59 s.", "r²SCAN DFPT Γ-point phonons with their ground state, 3 runs (4 atoms, 196 k-points): 19 to 20 s each on 4 vCPUs (AMD EPYC), summing to 58 s.", "Together these used 7.8 vCPU-minutes."]}}